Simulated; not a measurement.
{"formula": "Tl5GaBr6", "space_group": "C2/m", "property": "electric field gradients and quadrupole couplings", "method": {"name": "r²SCAN+rVV10", "program": "dft", "known_error": "In our tests on 74 crystals, 83 quadrupole couplings of various elements lay typically 10% from the measured ones, and within 25% four times in five, though small ones can be far off."}, "notes": ["The gradients are for atoms at rest. Vzz is the tensor's principal value of largest size. A coupling is the size of eQVzz/h, for the isotope's tabulated quadrupole moment Q (Stone, IAEA, INDC(NDS)-0833, 2021). A site's number counts its element's sites in the structure's order.", "Spin–orbit coupling is left out, which can move the gradients at and beside Tl. In our tests it moved some heavy elements' by next to nothing, and Bi's in Bi₂Se₃ by over half.", "We haven't compared a gradient at Tl1, Tl2 and Tl3 with measurement, so the known error doesn't cover it.", "The remaining notes are on the crystal's structure and ground state.", "Without spin–orbit coupling, the gap in r²SCAN+rVV10 of a halide of Tl or Pb is typically about 10% too narrow.", "With spin–orbit coupling a gap in r²SCAN+rVV10 is usually too narrow, so it needn't be nearer the real one than the gap without."], "caution": "Some of these results are doubtful; see the notes after them.", "structure": {"cell": {"a": 8.032, "b": 13.791, "c": 8.002, "beta": 109.27}, "sites": [["Tl", "2a", 0, 0, 0], ["Tl", "4g", 0, 0.3276, 0], ["Tl", "4h", 0, 0.1638, 0.5], ["Ga", "2d", 0, 0.5, 0.5], ["Br", "4i", 0.2654, 0, 0.7532], ["Br", "8j", 0.2381, 0.3399, 0.7387]], "relaxed_in": "r²SCAN+rVV10", "starting_structure": "a calculated one from the Alexandria database"}, "values": {"sites": {"Tl1": {"Vzz_1e21_V_per_m2": -3.14, "asymmetry": 0.46}, "Tl2": {"Vzz_1e21_V_per_m2": -1.41, "asymmetry": 0.77}, "Tl3": {"Vzz_1e21_V_per_m2": -1.34, "asymmetry": 0.85}, "Ga": {"Vzz_1e21_V_per_m2": 0.68, "asymmetry": 0.04, "isotope": "69Ga", "quadrupole_coupling_size_MHz": 2.82, "highest_NQR_line_MHz": 1.41}, "Br1": {"Vzz_1e21_V_per_m2": 0.57, "asymmetry": 0.83, "Vzz_axis": "along its bonds to Ga and Tl", "isotope": "79Br", "quadrupole_coupling_size_MHz": 4.25, "highest_NQR_line_MHz": 2.36}, "Br2": {"Vzz_1e21_V_per_m2": 0.77, "asymmetry": 0.89, "Vzz_axis": "at 13° to its shortest bond (to Ga)", "isotope": "79Br", "quadrupole_coupling_size_MHz": 5.77, "highest_NQR_line_MHz": 3.24}}}, "ground_state": {"method": "r²SCAN+rVV10", "program": "dft", "energy_above_hull_meV_per_atom": 70, "magnetic_order": "none"}, "notes_on_the_results": {"notes": ["By Löwdin's projections, Br1's p orbital along the axis of Vzz holds 1.78 electrons, and the two across it 1.78 each on average; Br2's p orbital along the axis of Vzz holds 1.78 electrons, and the two across it 1.78 each on average. These counts move charge from anions to cations, so they compare only between sites with like neighbours, and to about 0.03 electron. In our tests an imbalance of under 0.2 electron followed the gradient poorly.", "Where the asymmetry is near 1, Vzz's sign and axis say little."]}, "run_times": {"this_property": ["r²SCAN+rVV10 single point with electric field gradients (12 atoms, 96 k-points): 16 s on 16 vCPUs (Intel Xeon).", "r²SCAN+rVV10 single point (12 atoms, 96 k-points): 12 s on 16 vCPUs (Intel Xeon).", "Together these used 7.5 vCPU-minutes."]}}